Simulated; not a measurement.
{"formula": "Mg2PoSe", "space_group": "I-42d", "property": "refractive index and optical absorption", "method": {"name": "r²SCAN with spin–orbit coupling, by independent particles, with the shift that would give HSE06's gap without the coupling, and without excitons, local fields or phonons", "program": "dft", "known_error": "In our tests it missed 15 measured gaps of compounds of Tl, Pb or Bi by 0.4 eV on average, mostly too low, and eight refractive indices were 4% too high."}, "notes": ["Each transition is smeared by 0.1 eV, which limits how well an onset is placed.", "The remaining notes are on the crystal's structure and ground state.", "Nearly all the compounds of Po from which the hull is built are copies of like elements' compounds, so a missing competing phase is likelier than usual.", "Without spin–orbit coupling, the gap in r²SCAN+rVV10 of a compound of Pb, Bi or Po can be far wider than the real one, as it is in PbTe and Bi₂Te₃.", "With spin–orbit coupling a gap in r²SCAN+rVV10 is usually too narrow, so it needn't be nearer the real one than the gap without."], "caution": "Some of these results are doubtful; see the notes after them.", "values": {"refractive_index_at_long_wavelengths": 2.36, "electronic_permittivity": 5.55, "refractive_index_at_589_nm": 2.63, "refractive_index_at_589_nm_by_polarisation": {"across c": 2.63, "along c": 2.62}, "birefringence_at_long_wavelengths": 0.0, "birefringence_at_589_nm": 0.004, "abbe_number": null, "onset_of_direct_absorption_at_1_per_μm_eV": 2.02, "onset_above_band_gap_eV": 0.13, "onset_of_direct_absorption_at_10_per_μm_eV": 3.35, "direct_absorption_at_589_nm_per_μm": 1.6, "efficiency_of_an_ideal_solar_cell_0.5_μm_thick_by_direct_absorption_percent": 21.2}, "structure": {"cell": {"a": 6.287, "c": 12.45}, "sites": [["Mg", "8d", 0.2869, 0.25, 0.125], ["Po", "4a", 0, 0, 0], ["Se", "4b", 0, 0, 0.5]], "relaxed_in": "r²SCAN+rVV10", "starting_structure": "a guess, made by putting other elements into another crystal's structure, with its cell estimated from like compounds, by learned potentials and a fit to DFT's volumes"}, "ground_state": {"method": "r²SCAN+rVV10", "program": "dft", "energy_above_hull_meV_per_atom": 30, "magnetic_order": "none"}, "notes_on_the_results": {"notes": ["Every transition is moved up by 0.14 eV, which without the coupling would make the least direct gap 2.33 eV, as in HSE06. The coupling narrows r²SCAN's least direct gap by 0.45 eV, to 1.74 eV, which the shift makes 1.89 eV. It narrows r²SCAN's band gap by 0.45 eV, and the same change turns the 2.33 eV in HSE06 into 1.89 eV.", "Some polarisation reaches 1 per μm at 1.93 eV, and at 2.09 eV all of them do, a spread of 0.16 eV. By axis, it is first reached at 2.09 eV across c and 1.93 eV along c.", "Up to 9 eV, the mean ε₂, smoothed by 0.1 eV, has peaks of 8.2 at 4.8 eV and 7.8 at 6.2 eV.", "Light of 589 nm lies above the direct gap, so the index there is the real part of a complex one, which we haven't tested and which can change fast with the wavelength. The mean index rises by 0.0964 from 656 to 486 nm, for an Abbe number of 16.9, which doesn't count, since the crystal absorbs at or near those wavelengths.", "Sunlight (AM1.5G) offers 17.3 mA/cm² above the band gap of 1.89 eV, of which a film 500 nm thick on a mirror, with no reflection at its front, absorbs 14.6. With only the radiative loss of a perfect absorber with that gap, a film's efficiency would be 21.2%.", "Without the coupling, by the same functional and shift, absorption would reach 1 per μm at 2.50 eV, which is 0.17 eV above its band gap of 2.33 eV; the spread between polarisations would be 0.24 eV; the index at 589 nm would be 2.51; a film's efficiency would be 12.6%."]}, "run_times": {"this_property": ["r²SCAN single point, 2 runs (8 atoms): 9 s (36 k-points) and 17 s (147 k-points) on 4 vCPUs (Intel Xeon).", "r²SCAN single point with band energies, 2 runs (8 atoms, 36 k-points): 13 s (bands at 3 k-points) and 32 s (bands at 39 k-points) on 4 vCPUs (Intel Xeon).", "HSE06 single point with band energies (8 atoms, 75 k-points, bands at 4 k-points): 23 s on 16 vCPUs (AMD EPYC).", "r²SCAN+SOC single point with band energies (8 atoms, 36 k-points, with a search for the band edges over many further k-points): 73 s on 16 vCPUs (Intel Xeon).", "r²SCAN+SOC single point with independent-particle optics (8 atoms, 5×5×5 k-mesh, 20×20×20 k-mesh for the optics, 88 empty bands): 38 min on 32 vCPUs (Intel Xeon).", "r²SCAN single point with independent-particle optics (8 atoms, 5×5×5 k-mesh, 20×20×20 k-mesh for the optics, 44 empty bands): 8.9 min on 16 vCPUs (Intel Xeon).", "r²SCAN single point with independent-particle optics (8 atoms, 75 k-points, 44 empty bands, k·p interpolation between the k-points): 2.8 min on 4 vCPUs (Intel Xeon).", "Together these used 23 vCPU-hours."]}}